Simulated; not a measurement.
{"formula": "LaMoN3", "space_group": "Ama2", "property": "spin–orbit splittings at the band edges", "method": {"name": "r²SCAN with spin–orbit coupling", "program": "dft", "known_error": "In our tests on 11 semiconductors with no atom heavier than tellurium, r²SCAN's split-off energies were typically 5% under the measured ones (in Carrier and Wei, arXiv:cond-mat/0403409), while its gaps are usually too narrow, and its spin splittings have had only one test against measurement (Sakano et al., arXiv:1205.3005)."}, "notes": ["The bands, and so the gap, were made self-consistent with spin–orbit coupling, with no atom moved.", "Coordinates of k are in the reciprocal axes of the conventional cell.", "The remaining notes are on the crystal's structure and ground state.", "The gap in r²SCAN is typically 20 to 30% too narrow, by our tests."], "structure": {"cell": {"a": 3.956, "b": 14.318, "c": 5.746}, "sites": [["La", "4b", 0.25, 0.1731, 0], ["Mo", "4b", 0.25, 0.4128, 0.0511], ["N", "4b", 0.25, 0.0564, 0.6167], ["N", "4b", 0.25, 0.3134, 0.251], ["N", "4b", 0.25, 0.3618, 0.7684]], "relaxed_in": "r²SCAN", "starting_structure": "a calculated one from the Materials Project"}, "values": {"r²SCAN_gap_without_the_coupling_eV": 1.16, "r²SCAN_gap_with_the_coupling_eV": 1.15, "valence_top_at": "near k = (0.31, 0, 0)", "conduction_bottom_at": "zone-boundary point k = (0, 1, 0)", "valence_spin_splitting_meV": 15, "conduction_spin_splitting_meV": 0, "conduction_spin_splitting_coefficient_α_eV_Å": "under 0.05"}, "ground_state": {"method": "r²SCAN", "program": "dft", "energy_above_hull_meV_per_atom": 18, "magnetic_order": "none"}, "notes_on_the_results": {"notes": ["Without the coupling, neither edge is a threefold level that lies clear of the other bands, so no split-off energy is given.", "Spins at the valence edge: the band's two branches lie 15 meV apart, with their spins along [0 1 0]. The edge is a valley away from the k-points at which time reversal makes them meet, so it has no linear coefficient.", "Spins at the conduction edge: the band's two branches lie within 1 meV of each other. Near the zone-boundary point k = (0, 1, 0) they have no splitting that is linear in k, or one with a coefficient under 0.05 eV Å. The fit gives about 0.029, which is too small to be resolved here.", "The remaining notes are on the crystal's structure and ground state.", "The crystal lies 18 meV per atom above another structure of this formula, one from the Materials Project in space group C2/c."]}, "run_times": {"this_property": ["r²SCAN+SOC single point with band energies (10 atoms, 60 k-points, with a search for the band edges over many further k-points): 24 s on 16 vCPUs (AMD EPYC)."]}}